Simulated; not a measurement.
{"formula": "CuFe2InSe4", "space_group": "I-42m", "property": "effective masses", "method": {"name": "r²SCAN without spin–orbit coupling or phonons, as the bare bands' conductivity masses, averaged over each edge's carriers at 300 K", "program": "The DFT code and BoltzTraP2 26.3.1", "known_error": "We have no test on magnets, whose masses depend strongly on the functional."}, "notes": ["A carrier's mass is the harmonic mean over directions.", "The distance to the next band is the least at one k-point, among the states within 0.1 eV of the edge.", "Spin–orbit coupling on its heavy atoms can change the masses markedly.", "The moments are held in their order, which a real crystal may have lost at 300 K. Another order, even of nearly the same energy, can halve or double a heavy mass.", "Coordinates of k are in the reciprocal axes of the conventional cell.", "The remaining notes are on the crystal's structure and ground state.", "r²SCAN's large moments can open a gap in a chalcogenide or pnictide of Fe, Co or Ni that is really a metal, as FeSe is, though a real gap may also be over twice as wide.", "r²SCAN can choose the wrong magnetic order, or give one to a crystal that really has none."], "caution": "Some of these results are doubtful; see the notes after them.", "structure": {"cell": {"a": 5.681, "c": 11.637}, "sites": [["Cu", "2a", 0, 0, 0], ["Fe", "4d", 0, 0.5, 0.25], ["In", "2b", 0, 0, 0.5], ["Se", "8i", 0.2344, 0.2344, 0.1293]], "relaxed_in": "r²SCAN", "starting_structure": "a calculated one from the Materials Project"}, "values": {"electron_mass_mₑ": 0.8, "electron_masses_by_direction_mₑ": {"in the ab plane": 0.96, "along c": 0.6}, "electron_density_of_states_mass_mₑ": 0.68, "effective_density_of_conduction_states_at_300_K_per_cm3": 1.4e+19, "conduction_bottom_at": "Γ", "distance_to_the_next_conduction_band_of_its_spin_eV": 0.55, "hole_mass_mₑ": 1.4, "hole_masses_by_direction_mₑ": {"in the ab plane": 0.94, "along c": 12}, "hole_density_of_states_mass_mₑ": 3.6, "effective_density_of_valence_states_at_300_K_per_cm3": 1.7e+20, "valence_top_at": "zone-boundary point k = (0.5, 0.5, 0)", "distance_to_the_next_valence_band_of_its_spin_eV": 0.68}, "ground_state": {"method": "r²SCAN", "program": "dft", "energy_above_hull_meV_per_atom": 55, "magnetic_order": "antiferromagnetic"}, "notes_on_the_results": {"notes": ["The gap of these bands, 0.19 eV, is well under HSE06's, 1.68, but HSE06 can overstate the gaps of such compounds, so either may be the nearer.", "The real crystal may be a metal, without these band edges."]}, "run_times": {"this_property": ["r²SCAN single point with band energies, 5 runs (8 atoms, 200 k-points, spin-polarised): from 17 s (bands at 49 k-points) to 43 s (bands at 244 k-points) on 16 vCPUs (AMD EPYC), summing to 2.7 min.", "BoltzTraP2, band interpolation and Boltzmann transport (8 atoms, 4 bands, 510 irreducible k-points): 5 s on 4 vCPUs (AMD EPYC).", "Together these used 44 vCPU-minutes."]}}